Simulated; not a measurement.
{"formula": "Li2Cu3SbO8", "space_group": "R-3", "property": "orbital make-up of the electronic states", "method": {"name": "r²SCAN, with Löwdin's projections of the states", "program": "our DFT code", "known_error": "In our tests on 61 crystals, our DFT code and VASP agreed within 0.05 eV on a centre and 1 point on a share nine times in ten, but another choice of orbitals often changes a share by 10 to 60% of itself, and typically moves a centre by 0.1 eV, or by 0.3 for an early metal's d and 0.7 for a metal's p."}, "notes": ["Our DFT code projects the states on free atoms' orbitals, made orthogonal by Löwdin's method, and our own script averages over energy, so counts and shares are approximate.", "A shell's centre is the mean energy of the middle 80% of its filled states, over all its element's atoms, and its marks are the means around their 10% and 90% points. Its count includes its share of the bonds, so a formally empty shell has one too.", "What a shell has below the lowest energy that is counted, as in the 2s bands of N, O and F, is left out, so its count can be short.", "Energies are from the valence-band top, and states are counted down to −12 eV, or −17 for Sb 5s. A shell may have gaps between its marks, so its centre is a mean and needn't be a level. Weight in a distant band can pull a mark far out, and the centre too.", "The shares of the highest filled and the lowest empty state are means over any states that are degenerate with them. Those within 0.3 eV can differ, since a flatter band nearby can outweigh that state.", "The rest of the states lies in shells that aren't named, such as most elements' outer s, or in no orbital, as between the atoms. Most metals' empty p shells aren't projected on, so their neighbours' counts and shares take in part of that weight.", "These states are calculated without spin–orbit coupling, which would split Sb 5p.", "The remaining notes are on the crystal's structure and ground state.", "In our tests on oxides and fluorides of Cu or Ag that is beyond divalent, the gap in r²SCAN was typically 45 to 65% narrower than HSE06's, which may itself be too wide."], "structure": {"cell": {"a": 5.904, "c": 15.13}, "sites": [["Li", "6c", 0, 0, 0.3679], ["Cu", "9d", 0.5, 0, 0.5], ["Sb", "3a", 0, 0, 0], ["O", "6c", 0, 0, 0.2141], ["O", "18f", 0.0298, 0.4352, 0.7427]], "relaxed_in": "r²SCAN", "starting_structure": "a calculated one, made by putting other elements into a structure from the Materials Project or the Crystallography Open Database and relaxing it with the learned potential PET-OMat"}, "values": {"filled_shells": {"Cu 3d": {"electrons_per_atom": 9.0, "centre_eV": -3.03, "lower_mark_eV": -5.6, "upper_mark_eV": -1.1}, "Sb 5s": {"electrons_per_atom": 0.7, "centre_eV": -8.04, "lower_mark_eV": -8.3, "upper_mark_eV": -5.5}, "Sb 5p": {"electrons_per_atom": 1.1, "centre_eV": -4.84, "lower_mark_eV": -5.9, "upper_mark_eV": -2.3}, "O 2p": {"electrons_per_atom": 5.0, "centre_eV": -3.05, "lower_mark_eV": -5.9, "upper_mark_eV": -0.7}}, "shares_within_0.3_eV_of_the_valence_band_top_percent": {"O 2p": 69, "Cu 3d": 28, "the rest": 2}, "shares_within_0.3_eV_of_the_conduction_band_bottom_percent": {"O 2p": 54, "Cu 3d": 41, "the rest": 5}, "shares_of_the_highest_filled_state_percent": {"O 2p": 76, "Cu 3d": 21, "the rest": 2}, "shares_of_the_lowest_empty_state_percent": {"O 2p": 48, "Cu 3d": 44, "the rest": 8}}, "ground_state": {"method": "r²SCAN", "program": "our DFT code", "energy_above_hull_meV_per_atom": 35, "magnetic_order": "none"}, "run_times": {"this_property": ["Our DFT code, r²SCAN single point with density of states (14 atoms, 6×6×6 k-mesh, 12×12×12 k-mesh for the density of states): 37 s on 16 vCPUs (Intel Xeon)."]}}